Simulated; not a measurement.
{"formula": "Ba3P3O10Cl", "space_group": "Pca2_1", "property": "relaxed structure and ground state", "method": {"name": "HSEsol", "program": "dft", "in_general": "The crystal is relaxed with density functional theory in a plane-wave PAW code, using HSEsol, a hybrid of PBEsol with a quarter of exact exchange at short range, with spin. DFT starts from a learned potential's guess (PET-MAD or PET-OMat) where that lies near the starting structure, and from the starting structure too where the guess goes far. A few collinear magnetic orders are tried wherever a moment survives, and the relaxation keeps the starting symmetry unless such an order lowers it. All this is at 0 K, for perfectly ordered crystals, without zero-point energy, spin–orbit coupling, a Hubbard U or long-range dispersion forces. Here r²SCAN relaxes each crystal first and searches its magnetic orders. HSEsol then relaxes it again on a coarser k-mesh, and its energy is corrected to the usual mesh by the change that r²SCAN shows between the two. In HSE06, where we tested it, that leaves an error of about 2 meV per atom in an insulator, and up to 20 in a metal. Where both functionals give a crystal no moments and a gap of over 0.15 eV, and r²SCAN shows that the coarser mesh displaces its structure, that is corrected in the same way.", "caveats": ["HSEsol keeps HSE06's screening length, which HSE06's authors chose partly by its agreement with 13 solids' measured band gaps, and this crystal may have been among them."]}, "values": {"volume_Å3_per_atom": 16.25, "density_g_per_cm3": 4.21, "formation_energy_eV_per_atom": -2.911, "band_gap_eV": 7.07, "least_direct_gap_eV": 7.07, "magnetic_order": "none"}, "structure": {"cell": {"a": 14.14, "b": 5.549, "c": 14.083}, "sites": [["Ba", "4a", 0.0583, 0.0117, 0], ["Ba", "4a", 0.184, 0.5006, 0.427], ["Ba", "4a", 0.2034, 0.9986, 0.7134], ["P", "4a", 0.0337, 0.4996, 0.6534], ["P", "4a", 0.0835, 0.5129, 0.861], ["P", "4a", 0.1783, 0.4901, 0.1313], ["O", "4a", 0.0079, 0.5161, 0.9364], ["O", "4a", 0.0255, 0.5371, 0.7637], ["O", "4a", 0.0493, 0.24, 0.6311], ["O", "4a", 0.0679, 0.4097, 0.1247], ["O", "4a", 0.1002, 0.6777, 0.6102], ["O", "4a", 0.1385, 0.2794, 0.8589], ["O", "4a", 0.1475, 0.7316, 0.8662], ["O", "4a", 0.1857, 0.7368, 0.087], ["O", "4a", 0.2089, 0.4831, 0.2333], ["O", "4a", 0.2219, 0.2905, 0.0722], ["Cl", "4a", 0.121, 0.9975, 0.3622]], "relaxed_in": "HSEsol", "starting_structure": "a measured one from the Crystallography Open Database", "before_relaxation": {"space_group": "Pca2_1", "cell": {"a": 14.277, "b": 5.597, "c": 14.159}, "sites": [["Ba", "4a", 0.0577, 0.0127, 0], ["Ba", "4a", 0.1829, 0.4991, 0.4269], ["Ba", "4a", 0.2027, 0.9973, 0.7132], ["P", "4a", 0.0349, 0.5034, 0.6515], ["P", "4a", 0.0852, 0.5137, 0.8594], ["P", "4a", 0.1774, 0.4913, 0.1316], ["O", "4a", 0.0082, 0.5182, 0.9326], ["O", "4a", 0.0298, 0.5447, 0.7604], ["O", "4a", 0.0508, 0.2467, 0.6299], ["O", "4a", 0.0676, 0.4099, 0.1254], ["O", "4a", 0.098, 0.6797, 0.605], ["O", "4a", 0.1385, 0.2804, 0.8571], ["O", "4a", 0.1481, 0.7301, 0.8671], ["O", "4a", 0.1841, 0.7352, 0.0879], ["O", "4a", 0.208, 0.4827, 0.2329], ["O", "4a", 0.2205, 0.2921, 0.0728], ["Cl", "4a", 0.1205, 0.9963, 0.3612]]}}, "measured": ["Measured at an unlisted temperature: a = 14.277 Å, b = 5.597 Å and c = 14.159 Å (Yu et al., Journal of the American Chemical Society, 2013; COD 4120694). The relaxed volume is 2.3% smaller. In the measured cell, the relaxed fractional coordinates put every atom within 0.09 Å of its measured place."], "notes_on_the_results": {"notes": ["Relaxed Ba₃P₃O₁₀Cl: space group Pca2_1, 68 atoms in the primitive cell, 16.25 Å³ per atom, 4.21 g/cm³", "Neighbours: Ba1 has 9 O at 2.66 to 3.22 Å and 1 Cl at 3.19 Å [1 more O at 3.78 Å]. Ba2 has 7 O at 2.70 to 3.19 Å and 2 Cl at 3.04 and 3.07 Å [2 more O at 3.74 to 3.76 Å]. Ba3 has 8 O at 2.72 to 3.13 Å and 1 Cl at 3.25 Å [1 more O at 3.66 Å]. P1, P2 and P3 have 4 O at 1.49 to 1.63 Å. O1, O5, O6, O9 and O10 have 1 P at 1.49 to 1.52 Å and 3 Ba at 2.70 to 3.22 Å. O2 has 2 P at 1.57 and 1.60 Å (143° apart). O3 has 1 P at 1.49 Å and 2 Ba at 2.77 and 2.81 Å. O4 has 2 P at 1.58 and 1.63 Å (141° apart) and 1 Ba at 2.82 Å. O7 has 1 P at 1.52 Å and 3 Ba (1 at 2.73, 1 at 2.75 and 1 at 2.84 Å). O8 has 1 P at 1.51 Å and 3 Ba (1 at 2.66, 1 at 2.78 and 1 at 3.19 Å). Cl has 4 Ba at 3.04 to 3.25 Å. The shortest Ba–P distance is 3.40 Å.", "Formation energy: −2.911 eV per atom, from bcc Ba (space group Im-3m), black P (space group Cmce; measured enthalpies usually start from red P or else from white P, which lies higher), O₂ molecules and Cl₂ molecules.", "Magnetism: no moments.", "r²SCAN had relaxed the crystal to 16.71 Å³ per atom.", "Band gap (HSEsol): 7.07 eV, direct, at Γ. On this structure r²SCAN's gap is 6.18 eV, and direct."]}, "run_times": {"this_calculation": ["The learned potential PET-MAD, first guess at the structure, which DFT may not use (68 atoms): 23 s on 4 vCPUs (Intel Xeon).", "r²SCAN single point, 3 runs (68 atoms): from 42 s (8 k-points, spin-polarised) to 2.1 min (40 k-points) on 16 vCPUs, summing to 4.4 min.", "r²SCAN single point (68 atoms, 4 k-points): 37 s on 4 vCPUs (Intel Xeon).", "r²SCAN relaxation (68 atoms, 8 k-points, 6 steps): 92 s on 16 vCPUs (Intel Xeon).", "HSEsol relaxation (68 atoms, 4 k-points, 8 steps): 18 min on 32 vCPUs (AMD EPYC).", "r²SCAN single point with band energies, 2 runs (68 atoms, 8 k-points): 39 s (bands at 7 k-points) and 3.3 min (bands at 68 k-points) on 16 vCPUs (Intel Xeon).", "HSEsol single point (68 atoms, 6 k-points): 3.2 min on 32 vCPUs (AMD EPYC).", "Together these used 14 vCPU-hours."]}}